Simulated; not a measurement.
{"formula": "ZnNiF4", "space_group": "Cmmm", "property": "infrared spectrum", "method": {"name": "r²SCAN+U (U = 2.4 eV on Ni), from the harmonic vibrations at Γ and the Born charges, with those charges from Berry phases, and with the electronic permittivity in HSE06", "program": "dft", "known_error": "In our tests of r²SCAN on 200 measured infrared and Raman lines of 41 crystals, half of the frequencies were within 1.6% and nine in ten within 7%, soft ones worst, but no intensity was compared with a measurement; none of those tests was on a magnet."}, "notes": ["In our tests HSE06's electronic permittivity was 5% below the measured one in MnO, and 7 to 25% below PBEsol+U's in four oxides.", "By symmetry, the optical modes are 2Ag + 2B1g + B2g + B3g, seen in Raman spectra alone; and 3B1u + 3B2u + 3B3u, seen in infrared spectra alone.", "Only a few kinds of bond are examined in naming a mode's motion, so it may also stretch others.", "The magnetic order has less symmetry than the atoms, and the modes are averaged over its domains, so any splitting that it causes is left out.", "The lines are at their harmonic, transverse frequencies. Stability away from Γ wasn't calculated. Intensities are areas, averaged over directions and for a mole of the formula as it's written. A relative one has the largest as 100, and is null where symmetry forbids the line. Brackets give the direction of the field that is absorbed. Only the main shares of the kinetic energy are given.", "The remaining notes are on the crystal's structure and ground state.", "In our tests on five chlorides and bromides, the gap in r²SCAN with a U was up to 1.5 eV too narrow. We have tested no fluoride, whose gap may be several eV too narrow.", "r²SCAN+U can choose the wrong magnetic order, or give one to a crystal that really has none."], "caution": "Some of these results are doubtful; see the notes after them.", "structure": {"cell": {"a": 6.63, "b": 6.62, "c": 3.101}, "sites": [["Zn", "2a", 0, 0, 0], ["Ni", "2c", 0.5, 0, 0.5], ["F", "4g", 0.3048, 0, 0], ["F", "4j", 0, 0.1981, 0.5]], "relaxed_in": "r²SCAN+U (U = 2.4 eV on Ni)", "starting_structure": "a calculated one from the Open Quantum Materials Database"}, "values": {"infrared_active_lines": 9, "strongest_line_cm-1": 335, "its_intensity_km_per_mol": 407, "total_intensity_km_per_mol": 1309, "highest_polar_longitudinal_frequency_cm-1": 535, "lines": [{"frequency_cm-1": 59, "symmetry": "B1g", "relative_intensity": null, "raman_active": true, "kinetic_energy": "F 100%"}, {"frequency_cm-1": 137, "symmetry": "B1u (∥ c)", "relative_intensity": 1, "raman_active": false, "kinetic_energy": "Zn 45%, Ni 36%, F 19%"}, {"frequency_cm-1": 192, "symmetry": "B2u (∥ b)", "relative_intensity": 25, "raman_active": false, "kinetic_energy": "F 64%, Zn 36%"}, {"frequency_cm-1": 194, "symmetry": "B3u (∥ a)", "relative_intensity": 34, "raman_active": false, "kinetic_energy": "F 76%, Zn 17%"}, {"frequency_cm-1": 254, "symmetry": "B1g", "relative_intensity": null, "raman_active": true, "kinetic_energy": "F 100%"}, {"frequency_cm-1": 256, "symmetry": "B3g", "relative_intensity": null, "raman_active": true, "kinetic_energy": "F 100%", "motion": "stretches Zn–F"}, {"frequency_cm-1": 258, "symmetry": "B3u (∥ a)", "relative_intensity": 2, "raman_active": false, "kinetic_energy": "Zn 48%, Ni 48%"}, {"frequency_cm-1": 281, "symmetry": "B2u (∥ b)", "relative_intensity": 3, "raman_active": false, "kinetic_energy": "Ni 58%, Zn 26%, F 16%"}, {"frequency_cm-1": 301, "symmetry": "B2g", "relative_intensity": null, "raman_active": true, "kinetic_energy": "F 100%", "motion": "stretches Ni–F"}, {"frequency_cm-1": 335, "symmetry": "B1u (∥ c)", "relative_intensity": 100, "raman_active": false, "kinetic_energy": "F 66%, Zn 20%", "motion": "stretches Zn–F"}, {"frequency_cm-1": 379, "symmetry": "Ag", "relative_intensity": null, "raman_active": true, "kinetic_energy": "F 100%", "motion": "stretches Zn–F and Ni–F"}, {"frequency_cm-1": 383, "symmetry": "B1u (∥ c)", "relative_intensity": 12, "raman_active": false, "kinetic_energy": "F 77%, Ni 20%", "motion": "stretches Ni–F"}, {"frequency_cm-1": 407, "symmetry": "B2u (∥ b)", "relative_intensity": 80, "raman_active": false, "kinetic_energy": "F 83%", "motion": "stretches Ni–F and Zn–F"}, {"frequency_cm-1": 424, "symmetry": "B3u (∥ a)", "relative_intensity": 64, "raman_active": false, "kinetic_energy": "F 82%, Ni 15%", "motion": "stretches Ni–F and Zn–F"}, {"frequency_cm-1": 528, "symmetry": "Ag", "relative_intensity": null, "raman_active": true, "kinetic_energy": "F 100%", "motion": "stretches Zn–F and Ni–F"}]}, "ground_state": {"method": "r²SCAN+U", "program": "dft", "energy_above_hull_meV_per_atom": 2, "magnetic_order": "antiferromagnetic"}, "notes_on_the_results": {"notes": ["The second strongest line, at 407 cm⁻¹, is 80% as strong as the strongest, so a small error could make them change places.", "The Born charges, as means over directions and each element's atoms, are 2.31 for Zn, 2.14 for Ni and −1.11 for F. A line's dipole needn't follow from the mean Born charges, since their principal values run from −1.55 to −0.63 for F."]}, "run_times": {"this_property": ["r²SCAN+U finite-difference Γ-point phonons with their ground state (12 atoms, 64 k-points, spin-polarised): 50 s on 16 vCPUs (AMD EPYC).", "r²SCAN+U single point with Berry-phase polarisation, 13 runs (12 atoms, 80 k-points, spin-polarised): 11 to 30 s each on 4 vCPUs (AMD EPYC), summing to 5.3 min.", "HSE06 single point (12 atoms, 24 k-points, spin-polarised): 11 s on 16 vCPUs (AMD EPYC).", "HSE06 DFPT permittivity and Born charges with their ground state (12 atoms, 24 k-points, further k-points of its own for the field's response, spin-polarised): 95 s on 16 vCPUs (AMD EPYC).", "Together these used 63 vCPU-minutes."]}}